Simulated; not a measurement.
{"formula": "Rb2TlTaS4", "space_group": "I-4", "property": "refractive index and optical absorption", "method": {"name": "r²SCAN+rVV10 by independent particles, moved to HSE06's gap, without excitons, local fields, phonons or spin–orbit coupling", "program": "dft", "known_error": "In our tests on 54 crystals with direct gaps over 1.2 eV, it missed the refractive index measured below the gap by 3% on average, while Abbe numbers were about a quarter too high, and absorption near the edge was often only half the measured."}, "notes": ["If p, d or f levels of Tl form a band edge, spin–orbit coupling mixes them, which can brighten a weak or forbidden transition, though not one that parity forbids, and can shrink the spread between polarisations.", "The onsets share the error of HSE06's gap. In our tests on 150 semiconductors to which it gave 1 to 4 eV, HSE06 missed the measured gap by 0.3 eV on average, and was up to about 1 eV too narrow in ionic ones.", "Coordinates of k are in the reciprocal axes of the conventional cell.", "The remaining notes are on the crystal's structure and ground state.", "The gap in r²SCAN+rVV10 is typically 20 to 30% too narrow, by our tests."], "caution": "Some of these results are doubtful; see the notes after them.", "values": {"refractive_index_at_long_wavelengths": 2.14, "electronic_permittivity": 4.57, "refractive_index_at_589_nm": 2.29, "refractive_index_at_589_nm_by_polarisation": {"across c": 2.34, "along c": 2.19}, "birefringence_at_long_wavelengths": 0.132, "birefringence_at_589_nm": 0.152, "abbe_number": null, "onset_of_direct_absorption_at_1_per_μm_eV": 2.78, "onset_above_band_gap_eV": 0.23, "onset_of_direct_absorption_at_10_per_μm_eV": 3.27, "direct_absorption_at_589_nm_per_μm": 0, "efficiency_of_an_ideal_solar_cell_0.5_μm_thick_by_direct_absorption_percent": 6.5}, "structure": {"cell": {"a": 8.03, "c": 8.273}, "sites": [["Rb", "2a", 0, 0, 0], ["Rb", "2c", 0, 0.5, 0.25], ["Tl", "2b", 0, 0, 0.5], ["Ta", "2d", 0, 0.5, 0.75], ["S", "8g", 0.1578, 0.3253, 0.5963]], "relaxed_in": "r²SCAN+rVV10", "starting_structure": "a calculated one from the Alexandria database"}, "ground_state": {"method": "r²SCAN+rVV10", "program": "dft", "energy_above_hull_meV_per_atom": 89, "magnetic_order": "none"}, "notes_on_the_results": {"notes": ["Every transition is moved up by 0.53 eV, which makes the least direct gap 2.73 eV, as in HSE06. The band gap in HSE06 is 2.54 eV, and without phonons nothing is absorbed between the two.", "The transition across r²SCAN+rVV10's least direct gap, at a point near k = (0, 0, 0.38), is weak: its Kane energy 2|p|²/m is 0.24 eV, as a mean over polarisations (0.00 across c and 0.72 along c). The first transition at that point whose mean Kane energy is 1 eV or more lies 1.41 eV higher.", "Some polarisation reaches 1 per μm at 2.73 eV, and at 3.15 eV all of them do, a spread of 0.42 eV. By axis, it is first reached at 3.15 eV across c and 2.73 eV along c.", "Up to 10 eV, the mean ε₂, smoothed by 0.1 eV, has 5 peaks, of which the lowest in energy and the most prominent are 4.6 at 3.7 eV, 5.0 at 4.4 eV, 5.2 at 5.6 eV and 4.5 at 7.3 eV.", "The mean index rises by 0.1519 from 656 to 486 nm, for an Abbe number of 8.5, which doesn't count, since the crystal absorbs at or near those wavelengths.", "Sunlight (AM1.5G) offers 5.7 mA/cm² above the band gap of 2.54 eV, of which a film 500 nm thick on a mirror, with no reflection at its front, absorbs 3.2 by direct transitions. With only the radiative loss of a perfect absorber with that gap, a film's efficiency would be 6.5%.", "Spin–orbit coupling, which is left out, narrows the least direct gap by 0.09 eV, and may move the onsets by as much."]}, "run_times": {"this_property": ["HSE06 single point with band energies (8 atoms, 32 k-points, bands at 2 k-points): 11 s on 16 vCPUs (Intel Xeon).", "r²SCAN+rVV10 single point with independent-particle optics (8 atoms, 4×4×4 k-mesh, 86 bands, k·p interpolation between the k-points): 82 s on 4 vCPUs (Intel Xeon).", "r²SCAN+rVV10 single point with independent-particle optics (8 atoms, 4×4×4 k-mesh, 1 k-point for the optics, 22 empty bands): 30 s on 4 vCPUs (Intel Xeon).", "Together these used 10 vCPU-minutes."]}}